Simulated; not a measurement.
{"formula": "Th2Os2Ge2C", "space_group": "C2/m", "property": "relaxed structure and formation energy", "method": {"name": "r²SCAN", "program": "our DFT code", "known_error": "On alloys and other crystals with few anions or none in our tests, it missed measured formation enthalpies by 0.05 eV per atom and volumes by 1.5% on average. Its competing phases and elements may have used any of our builds. Put on one zero, their energies agreed within 0.13 meV per atom in nine of ten, but about one magnetic run in fifty ended in another state."}, "notes": ["A learned potential took the relaxation's first steps, and DFT finished it. No distortion of lower symmetry was looked for, except any that an order of spins or orbitals brings, so the crystal may be unstable against one.", "The values with spin–orbit coupling rest on a further run, with no atom moved. All the others leave it out. In our tests on ThN and ThTe, the coupling raised the formation energy by 0.01 eV per atom in our DFT code, but by 0.06 and 0.03 in VASP.", "The hull is built from a list of measured and predicted phases of these elements, in the same method. Most of those were relaxed by a learned potential and then loosely by DFT, which in a few left the potential's cell as it was.", "In our tests the cohesive energies of 22 transition metals missed by 0.4 eV per atom on average, and a compound carries its elements' errors in proportion.", "In our tests the cohesive energies of Th to Cm missed by up to 1 eV per atom.", "The states at the Fermi level are averaged over about 0.1 eV.", "Our list of phases has no other structure of this formula, so none was compared.", "Thorium has no stable isotope, so this crystal is radioactive."], "values": {"formation_energy_eV_per_atom": -0.599, "energy_above_hull_meV_per_atom": 0, "cohesive_energy_eV_per_atom": 6.81, "band_gap_eV": 0.0, "states_at_fermi_level_per_eV_per_atom": 0.62, "unenhanced_sommerfeld_coefficient_mJ_per_K2_per_mol_of_atoms": 1.47, "density_g_per_cm3": 12.55, "volume_Å3_per_atom": 18.93, "magnetic_order": "none", "formation_energy_with_spin_orbit_eV_per_atom": -0.598, "band_gap_with_spin_orbit_eV": 0.0, "states_at_fermi_level_with_spin_orbit_per_eV_per_atom": 0.62, "dimensions_of_bonding": 3, "is_polar": false, "nearest_neighbours_Å": {"Os–C": 1.89, "Os–Ge": 2.5, "Th–C": 2.76}, "neighbours": {"Th": "2 C at 2.76 Å (99° apart), 5 Ge (1 at 3.10, 2 at 3.13 and 2 at 3.31 Å), 6 Os at 3.18 to 3.51 Å and 4 Th (1 at 3.59, 1 at 3.89 and 2 at 3.97 Å) [1 more Ge at 3.77 Å]", "Os": "1 C at 1.89 Å, 3 Ge (2 at 2.50 and 1 at 2.52 Å), 2 Os at 3.00 Å and 6 Th at 3.18 to 3.51 Å", "Ge": "3 Os (2 at 2.50 and 1 at 2.52 Å), 1 Ge at 3.00 Å and 5 Th (1 at 3.10, 2 at 3.13 and 2 at 3.31 Å) [1 more Th at 3.77 Å]", "C": "2 Os at 1.89 Å (180° apart) and 4 Th at 2.76 Å [COs₂Th₄ octahedron, angles 81 to 99°]"}, "lowest_mixture_of_other_formulas": [{"formula": "Th4Os7Ge6", "space_group": "Im-3m", "share_of_atoms": 0.639, "formation_energy_eV_per_atom": -0.544, "structure_is_by_analogy": true}, {"formula": "ThC2", "space_group": "C2/c", "share_of_atoms": 0.164, "formation_energy_eV_per_atom": -0.393, "structure_is_from": "the Materials Project"}, {"formula": "ThGe", "space_group": "Fm-3m", "share_of_atoms": 0.12, "formation_energy_eV_per_atom": -0.909, "structure_is_from": "the Materials Project"}, {"formula": "Th11Os12C18", "space_group": "I-43m", "share_of_atoms": 0.077, "formation_energy_eV_per_atom": -0.308, "structure_is_by_analogy": true}], "energy_above_that_mixture_meV_per_atom": -54}, "structure": {"cell": {"a": 11.332, "b": 4.179, "c": 7.185, "beta": 128.83}, "sites": [["Th", "4i", 0.4412, 0, 0.7026], ["Os", "4i", 0.1928, 0, 0.0759], ["Ge", "4i", 0.1673, 0, 0.7008], ["C", "2a", 0, 0, 0]], "relaxed_in": "r²SCAN", "before_relaxation": {"source": "a calculated one from the Alexandria database", "space_group": "C2/m", "cell": {"a": 11.362, "b": 4.194, "c": 7.197, "beta": 128.84}, "sites": [["Th", "4i", 0.4413, 0, 0.7045], ["Os", "4i", 0.194, 0, 0.0776], ["Ge", "4i", 0.1644, 0, 0.6961], ["C", "2a", 0, 0, 0]]}}, "notes_on_the_results": {"notes": ["The formation energy is relative to fcc Th, hcp Os, diamond Ge and graphite.", "The relaxed crystal is itself among the listed phases, one from Alexandria.", "No lower state came from starting with parallel or opposed spins."]}, "run_times": {"relaxation_and_ground_state": ["The learned potential PET-MAD, first guess at the structure, which DFT may not use (7 atoms): 14 s on 4 vCPUs (AMD EPYC).", "Our DFT code, r²SCAN single point, 7 runs (7 atoms): from 20 s (288 k-points, light settings) to 56 s (240 k-points, spin-polarised, light settings) on 4 vCPUs (Intel Xeon), summing to 3.7 min.", "Our DFT code, r²SCAN single point, 5 runs: from 16 s (7 atoms, 672 k-points) to 23 s (14 atoms, 144 k-points, spin-polarised, light settings) on 16 vCPUs (Intel Xeon), summing to 97 s.", "Our DFT code, r²SCAN relaxation (7 atoms, 288 k-points, 7 steps): 19 s on 16 vCPUs (Intel Xeon).", "Our DFT code, r²SCAN single point with band energies (7 atoms, 360 k-points, bands at 477 k-points): 9 s on 16 vCPUs (Intel Xeon).", "Our DFT code, r²SCAN single point with density of states (7 atoms, 144 k-points, 1,152-point k-mesh for the density of states): 9 s on 16 vCPUs (Intel Xeon).", "Our DFT code, r²SCAN+SOC single point with density of states (7 atoms, 144 k-points, 1,152-point k-mesh for the density of states): 34 s on 16 vCPUs (Intel Xeon).", "Together these used 61 vCPU-minutes."]}}